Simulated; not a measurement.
{"series": "Ta–H pairs in conductors", "what_changes": "the host", "about": "These values are gathered from the members' own records, and the series may have further members that aren't given here. A pair of members is compared in the methods that have both. The methods disagree on it if two put it in opposite orders, each by more than any stated margin, and it's otherwise too close to tell if one is within that margin. Signs are counted likewise. A percentage is null where the mean size is within the margin. Agreement between methods doesn't show that they're right.", "quantities": [{"quantity": "the greatest binding energy among the forms calculated, positive where the two attract, in eV", "methods_and_checks": ["Plane-wave PAW DFT in VASP 6.6.1, at 0 K and with no zero-point energy, in one periodic supercell of the ideal crystal. The learned potential PET-MAD proposed starts, and r²SCAN relaxed them. PBEsol and RPBE are single points on those structures, scaled to each one's own volume, and might themselves prefer others. All three share r²SCAN's corrections for a denser k-mesh and for elastic images. Against five measured pairs of substitutional metals in Cu and Ag, r²SCAN's mean error is 0.03 eV (29%), and it missed our mark on their differences, so close members may be out of order. It binds six measured pairs with interstitial guests in Nb and Ta 8 to 80% too weakly, which met our mark for two interstitials, and missed it for an interstitial with a substitutional guest. Compounds haven't been checked. In three tests in Al and Cu, a larger cell moved r²SCAN's values by 0.001 to 0.08 eV (2 to 60%)."], "members": [{"member": "Cu, with Ta (in place of Cu) and H (between the sites)", "note": "r²SCAN's are 1.98 Å apart.", "r²SCAN": 0.053, "PBEsol": 0.03, "RPBE": 0.099}, {"member": "Mo, with Ta (in place of Mo) and H (between the sites)", "note": "r²SCAN's are 2.85 Å apart.", "r²SCAN": 0.05, "PBEsol": 0.05, "RPBE": 0.044}], "agreement": {"margin": 0.02, "all methods": {"on_each_member's_sign": {"agree": 2, "disagree": 0}, "on_each_pair's_order": {"agree": 0, "disagree": 0, "too_close_to_tell": 1}}, "PBEsol against r²SCAN": {"on_each_member's_sign": {"agree": 2, "disagree": 0}, "on_each_pair's_order": {"agree": 0, "disagree": 0, "too_close_to_tell": 1}, "mean_difference": -0.0115, "mean_absolute_difference_as_percent_of_the_mean_size": 22.3, "mean_absolute_difference_in_changes_between_members_as_percent_of_their_mean_size": null}, "RPBE against r²SCAN": {"on_each_member's_sign": {"agree": 2, "disagree": 0}, "on_each_pair's_order": {"agree": 0, "disagree": 0, "too_close_to_tell": 1}, "mean_difference": 0.02, "mean_absolute_difference_as_percent_of_the_mean_size": 50.5, "mean_absolute_difference_in_changes_between_members_as_percent_of_their_mean_size": null}}}, {"quantity": "the binding energy of the closest form calculated (r²SCAN's lowest of any within 0.15 Å of the least distance), positive where the two attract, in eV", "methods_and_checks": ["Plane-wave PAW DFT in VASP 6.6.1, at 0 K and with no zero-point energy, in one periodic supercell of the ideal crystal. The learned potential PET-MAD proposed starts, and r²SCAN relaxed them. PBEsol and RPBE are single points on those structures, scaled to each one's own volume, and might themselves prefer others. All three share r²SCAN's corrections for a denser k-mesh and for elastic images. Against five measured pairs of substitutional metals in Cu and Ag, r²SCAN's mean error is 0.03 eV (29%), and it missed our mark on their differences, so close members may be out of order. It binds six measured pairs with interstitial guests in Nb and Ta 8 to 80% too weakly, which met our mark for two interstitials, and missed it for an interstitial with a substitutional guest. Compounds haven't been checked. In three tests in Al and Cu, a larger cell moved r²SCAN's values by 0.001 to 0.08 eV (2 to 60%)."], "members": [{"member": "Cu, with Ta (in place of Cu) and H (between the sites)", "note": "r²SCAN's are 1.98 Å apart.", "r²SCAN": 0.053, "PBEsol": 0.03, "RPBE": 0.099}, {"member": "Mo, with Ta (in place of Mo) and H (between the sites)", "note": "r²SCAN's are 1.90 Å apart.", "r²SCAN": 0.047, "PBEsol": 0.033, "RPBE": 0.034}], "agreement": {"margin": 0.02, "all methods": {"on_each_member's_sign": {"agree": 2, "disagree": 0}, "on_each_pair's_order": {"agree": 0, "disagree": 0, "too_close_to_tell": 1}}, "PBEsol against r²SCAN": {"on_each_member's_sign": {"agree": 2, "disagree": 0}, "on_each_pair's_order": {"agree": 0, "disagree": 0, "too_close_to_tell": 1}, "mean_difference": -0.0185, "mean_absolute_difference_as_percent_of_the_mean_size": 37.0, "mean_absolute_difference_in_changes_between_members_as_percent_of_their_mean_size": null}, "RPBE against r²SCAN": {"on_each_member's_sign": {"agree": 2, "disagree": 0}, "on_each_pair's_order": {"agree": 0, "disagree": 0, "too_close_to_tell": 1}, "mean_difference": 0.0165, "mean_absolute_difference_as_percent_of_the_mean_size": 59.0, "mean_absolute_difference_in_changes_between_members_as_percent_of_their_mean_size": null}}}]}